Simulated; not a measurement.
{"formula": "Ni2NbAl", "space_group": "Fm-3m", "property": "relaxed structure and ground state", "method": {"name": "vdW-DF2", "program": "VASP 6.6.1", "in_general": "The crystal is relaxed with density functional theory in VASP, a plane-wave PAW code, using vdW-DF2, a nonlocal van der Waals functional, with spin. DFT starts from a learned potential's guess (PET-MAD or PET-OMat) where that lies near the starting structure, and from the starting structure too where the guess goes far. A few collinear magnetic orders are tried wherever a moment survives, and the relaxation keeps the starting symmetry unless such an order lowers it. All this is at 0 K, for perfectly ordered crystals, without zero-point energy, spin–orbit coupling or a Hubbard U. VASP gives the energies, forces and stresses, and our own optimiser moves the atoms and the cell, with the stress corrected for the finite cutoff."}, "values": {"volume_Å3_per_atom": 14.23, "density_g_per_cm3": 6.92, "formation_energy_eV_per_atom": -0.441, "band_gap_eV": 0.0, "magnetic_order": "none"}, "structure": {"cell": {"a": 6.106}, "sites": [["Ni", "8c", 0.25, 0.25, 0.25], ["Nb", "4a", 0, 0, 0], ["Al", "4b", 0.5, 0.5, 0.5]], "relaxed_in": "vdW-DF2", "starting_structure": "a calculated one from the Materials Project", "before_relaxation": {"space_group": "Fm-3m", "cell": {"a": 5.961}, "sites": [["Ni", "8c", 0.25, 0.25, 0.25], ["Nb", "4a", 0, 0, 0], ["Al", "4b", 0.5, 0.5, 0.5]]}}, "notes_on_the_results": {"notes": ["Relaxed Ni₂NbAl: space group Fm-3m, 4 atoms in the primitive cell, 14.23 Å³ per atom, 6.92 g/cm³", "Neighbours: Ni has 4 Nb at 2.64 Å, 4 Al at 2.64 Å and 6 Ni at 3.05 Å. Nb has 8 Ni at 2.64 Å and 6 Al at 3.05 Å. Al has 8 Ni at 2.64 Å and 6 Nb at 3.05 Å.", "Formation energy: −0.441 eV per atom, from ferromagnetic fcc Ni (space group Fm-3m), bcc Nb (space group Im-3m) and fcc Al (space group Fm-3m).", "Magnetism: no moments. No lower state came from starting with parallel or opposed spins.", "Band gap (vdW-DF2): none, so it is a metal. The density of states at the Fermi level, averaged over about 0.1 eV, is 0.60 per eV per atom."]}, "run_times": {"this_calculation": ["VASP, vdW-DF2 single point, 11 runs (light settings): from 31 s (4 atoms, 432 k-points) to 4.2 min (8 atoms, 256 k-points, spin-polarised) on 16 vCPUs, summing to 18 min.", "The learned potential PET-OMat, finite-difference Hessian to precondition DFT's relaxation, 2 runs (4 atoms): 8 s each on 4 vCPUs (Intel Xeon).", "VASP, vdW-DF2 relaxation, 2 runs (4 atoms): 2.1 min (7×7×7 k-mesh, 4 steps) and 4.2 min (2,000 k-points, 3 steps) on 16 vCPUs (Intel Xeon).", "VASP, vdW-DF2 single point with band energies (4 atoms, 9×9×9 k-mesh, bands at 72 k-points): 82 s on 16 vCPUs (Intel Xeon).", "Together these used 6.9 vCPU-hours."]}}